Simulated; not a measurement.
{"formula": "Cu15Ga", "space_group": "P4/mmm", "property": "electric field gradients and quadrupole couplings", "method": {"name": "r²SCAN", "program": "dft", "known_error": "In our tests on 74 crystals, 83 quadrupole couplings of various elements lay typically 10% from the measured ones, and within 25% four times in five, though small ones can be far off."}, "caution": "Some of these results are doubtful; see the notes after them.", "structure": {"cell": {"a": 3.6, "c": 14.342}, "sites": [["Cu", "1a", 0, 0, 0], ["Cu", "1b", 0, 0, 0.5], ["Cu", "1c", 0.5, 0.5, 0], ["Cu", "2g", 0, 0, 0.2474], ["Cu", "2h", 0.5, 0.5, 0.2463], ["Cu", "4i", 0, 0.5, 0.1235], ["Cu", "4i", 0, 0.5, 0.3713], ["Ga", "1d", 0.5, 0.5, 0.5]], "relaxed_in": "r²SCAN", "starting_structure": "a guess, made by putting other elements into another crystal's structure, and relaxing or resizing it with learned potentials"}, "values": {"sites": null}, "ground_state": {"method": "r²SCAN", "program": "dft", "energy_above_hull_meV_per_atom": 5, "magnetic_order": "none"}, "notes_on_the_results": {"notes": ["The gradients are for atoms at rest. Vzz is the tensor's principal value of largest size, in 10²¹ V/m², and η its asymmetry. C_Q is the size of eQVzz/h, for ⁶³Cu, which has spin 3/2 and Q = −220 mb (Stone, IAEA, INDC(NDS)-0833, 2021). A site's number counts its element's sites in the structure's order. None is given as a value, since a gradient at Cu didn't settle.", "The gradient at Cu1 didn't settle, since its Vzz of about 0.00 changes by 0.08 on a coarser mesh of k-points.", "At Cu2, Vzz = −3.14 along c and η = 0, so ⁶³Cu has C_Q = 16.7 MHz and its NQR line at 8.36 MHz. A coarser mesh of k-points changes it by 6%.", "The gradient at Cu3 didn't settle, since its Vzz of about +0.02 changes by 0.08 on a coarser mesh of k-points.", "At Cu4, Vzz = +0.018 along c and η = 0, so ⁶³Cu has C_Q = 0.095 MHz and its NQR line at 0.048 MHz. A coarser mesh of k-points changes it by 41%.", "At Cu5, Vzz = +0.128 along c and η = 0, so ⁶³Cu has C_Q = 0.680 MHz and its NQR line at 0.340 MHz. A coarser mesh of k-points changes it by 15%.", "The gradient at Cu6 didn't settle, since its Vzz of about +0.08 changes by 0.04 on a coarser mesh of k-points.", "At Cu7, Vzz = −1.51 at right angles to c and η = 0.05, so ⁶³Cu has C_Q = 8.04 MHz and its NQR line at 4.02 MHz.", "By Löwdin's projections, Cu2's d orbitals hold 9.75 electrons, and dxy + dx²−y² − (dxz + dyz)/2 − dz² is −0.05, with z along the axis of Vzz; Cu5's d orbitals hold 9.80 electrons, and dxy + dx²−y² − (dxz + dyz)/2 − dz² is 0.00, with z along the axis of Vzz; Cu7's d orbitals hold 9.77 electrons, and dxy + dx²−y² − (dxz + dyz)/2 − dz² is −0.02, with z along the axis of Vzz. These counts move charge from anions to cations, so they compare only between sites with like neighbours, and to about 0.03 electron. A positive imbalance makes Vzz more positive, but uneven p orbitals, which aren't counted, often outweigh it.", "Vzz at other sites: Ga −0.35. Vzz at Ga is unsure, since it changes much with the k-points.", "At another element's site that isn't called unsure, a coarser mesh of k-points may change the gradient by up to a quarter, or by 0.04 × 10²¹ V/m² where it is small."]}, "run_times": {"this_property": ["r²SCAN single point with electric field gradients (16 atoms, 972 k-points): 40 s on 16 vCPUs (Intel Xeon).", "r²SCAN single point with electric field gradients (16 atoms, 484 k-points): 63 s on 4 vCPUs (Intel Xeon).", "r²SCAN single point (16 atoms, 1,176 k-points): 41 s on 16 vCPUs (Intel Xeon).", "Together these used 26 vCPU-minutes."]}}